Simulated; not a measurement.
{"formula": "Os2Si3", "space_group": "Pbcn", "property": "point defect", "of": {"defect": "interstitial H"}, "method": {"name": "HSE06 supercell at one k-point, with the atoms held where r²SCAN left them after a search in PBEsol, and corrected for its size", "program": "VASP 6.6.1, with our DFT code for the band gap and the permittivities, and pydefect 0.10.1 for the correction", "known_error": "Hydrogen's levels were 0.09 eV from measured ones on average in eight semiconductors."}, "notes": ["Charges from +1 to −1 were calculated, in a supercell of 80 atoms whose images lie 10.6 Å apart. There, at one mean-value k-point, away from Γ, VASP relaxed 14 defect structures with PBEsol, and then, with r²SCAN, the best at each charge that the defect held. A relaxation stops, often at its first step in the second functional, once it is predicted to gain under 4 meV more in the first or 8 meV in the second, and that gain is counted. One that runs out of steps may have up to 50 meV left. The size correction (after Kumagai and Oba) uses a static permittivity of 43 to 65 by axis.", "This method can miss carriers that trap themselves on low-spin Co in its oxides, so it may miss one on Os here, and a shallow level may in truth be deep.", "Only its likeliest places were calculated, so a lower one may have been missed. Only the nearest neighbours are listed, so longer bonds may be left out.", "A shallow level's depth isn't the hybrid's own, since the model takes its mass and permittivity from the study in r²SCAN.", "The remaining notes are on the crystal's structure and ground state.", "In an intermetallic compound, boride, carbide or silicide of a transition metal, the gap in r²SCAN can be too wide as well as too narrow."], "caution": "Some of these results are doubtful; see the notes after them.", "structure": {"cell": {"a": 11.188, "b": 8.963, "c": 5.591}, "sites": [["Os", "4c", 0, 0.0374, 0.25], ["Os", "4c", 0, 0.577, 0.25], ["Os", "8d", 0.2449, 0.1871, 0.2377], ["Si", "8d", 0.0742, 0.2048, 0.9427], ["Si", "8d", 0.1324, 0.3965, 0.397], ["Si", "8d", 0.1804, 0.0636, 0.5895]], "relaxed_in": "r²SCAN", "starting_structure": "a calculated one from the Materials Project"}, "values": {"host_band_gap_eV": 1.42, "stable_charges": [1, 0], "transition_levels": [{"charges": "+1/0", "above_valence_band_eV": 1.42, "below_conduction_band_eV": 0.0, "kind": "shallow donor"}]}, "ground_state": {"method": "r²SCAN", "program": "our DFT code", "energy_above_hull_meV_per_atom": 0, "magnetic_order": "none"}, "notes_on_the_results": {"notes": ["VASP then ran HSE06 on two of the defect's structures and on the perfect cell, with the atoms held. Those are the states that were stable in r²SCAN or might become so, and the hybrid hasn't tested any other charge. The valence-band top is the perfect cell's highest level, moved by r²SCAN's step from its k-point to the true top, and the gap of 1.4 eV is HSE06's by our DFT code. These values leave out spin–orbit coupling, which narrows the ground state's gap by 0.09 eV.", "As the Fermi level rises through the gap, the defect's charge goes from +1 to 0. (+1/0) is shallow: no deeper state of its electron was found, and a hydrogen-like model with a calculated band mass of 0.38 free-electron masses binds it by under 0.01 eV. No negative state was found to be stable in the gap.", "Counting from the valence-band top, the study from r²SCAN's energies, in the same gap, has (+1/0) shallow, under 0.01 eV from the conduction-band bottom by a hydrogen-like model.", "At a charge of +1, it has 2 Os at 1.76 to 1.79 Å and 1 Si at 2.05 Å, and one Si atom has moved 0.7 Å away from it.", "In HSE06 some of the charge is in a band at a charge of 0, so that state is left out.", "These further numbers aren't settled. A state at a charge of 0 isn't counted, since some of the charge is in a band. If it is counted, then by HSE06's own states, at +1 and 0, (+1/0) lies 0.40 eV inside the conduction band. The energy of so spread an electron depends on the cell. At its one k-point, the perfect crystal's lowest empty level lies 0.57 eV above the conduction-band bottom, and the electron gains up to 0.12 eV by exchange with itself.", "The remaining notes are on the crystal's structure and ground state.", "Learned potentials relaxed some other structures of this formula and put them higher, and DFT didn't calculate them, so one may still be lower."]}, "run_times": {"this_property": ["Our DFT code, r²SCAN single point (40 atoms, 16 k-points): 29 s on 4 vCPUs (Intel Xeon).", "Our DFT code, HSE06 single point with band energies (40 atoms, 45 k-points, bands at 2 k-points): 3.7 min on 32 vCPUs (AMD EPYC).", "Our DFT code, r²SCAN single point with band energies (40 atoms, 32 k-points, bands at 4 k-points): 13 s on 16 vCPUs (Intel Xeon).", "Our DFT code, r²SCAN DFPT Γ-point phonons, permittivity and Born charges with their ground state (40 atoms, 54 k-points, 200-point k-mesh for the density and further k-points of its own for the field's response): 5.1 min on 16 vCPUs (AMD EPYC).", "pydefect, finite-size charge corrections, 15 runs: 2 to 3 s each on 4 vCPUs (AMD EPYC), summing to 34 s.", "Its runs, timed or not, include those on the perfect crystal, and the semilocal search for the defect's structures."]}}